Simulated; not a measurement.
{"formula": "VMnPd2", "space_group": "P4/mmm", "property": "electric field gradients and quadrupole couplings", "method": {"name": "r²SCAN", "program": "our DFT code", "known_error": "In our tests on 74 crystals, none a known magnet or with a U, 83 quadrupole couplings lay typically 10% from the measured ones, but small ones can be far off, and in four salts with nearly degenerate d orbitals Fe's Mössbauer splittings were mostly 1.6 to 3 times too large."}, "notes": ["The gradients are for atoms at rest. Vzz is the tensor's principal value of largest size. A coupling is the size of eQVzz/h, for the isotope's tabulated quadrupole moment Q (Stone, IAEA, INDC(NDS)-0833, 2021).", "The gradient at Pd is what is left of large parts that cancel. In our repeats of gradients over 0.3 × 10²¹ V/m² that passed our other checks, our DFT code's and VASP's sizes differed by over a quarter at 3 of 36 sites of Pd and 12 of 55 of Pt.", "The gradients are those of the magnetic state, whose order, uneven filling of the orbitals or slight distortion can give a site a gradient or an asymmetry that the structure's symmetry forbids. Where it makes a site's atoms differ, the largest is given. An NQR line leaves out the hyperfine field of that order, which would split it.", "The remaining notes are on the crystal's structure and ground state.", "r²SCAN can give a metal moments that are too large, or that the real one lacks, and can choose the wrong order."], "caution": "Some of these results are doubtful; see the notes after them.", "values": {"sites": {"V": {"Vzz_1e21_V_per_m2": 0.21, "asymmetry": 0.0, "Vzz_axis": "along c", "isotope": "51V", "quadrupole_coupling_size_MHz": 0.266, "highest_NQR_line_MHz": 0.057}, "Mn": {"Vzz_1e21_V_per_m2": -0.9, "asymmetry": 0.0, "isotope": "55Mn", "quadrupole_coupling_size_MHz": 7.18, "highest_NQR_line_MHz": 2.15}, "Pd": {"Vzz_1e21_V_per_m2": 4.27, "asymmetry": 0.85, "isotope": "105Pd", "quadrupole_coupling_size_MHz": 68.2, "highest_NQR_line_MHz": 18.5}}}, "structure": {"cell": {"a": 3.921, "c": 3.775}, "sites": [["V", "1a", 0, 0, 0], ["Mn", "1c", 0.5, 0.5, 0], ["Pd", "2e", 0, 0.5, 0.5]], "relaxed_in": "r²SCAN", "starting_structure": "a calculated one from the Alexandria database"}, "ground_state": {"method": "r²SCAN", "program": "our DFT code", "energy_above_hull_meV_per_atom": 7, "magnetic_order": "ferrimagnetic"}, "notes_on_the_results": {"notes": ["By Löwdin's projections, V's d orbitals hold 3.81 electrons, and dxy + dx²−y² − (dxz + dyz)/2 − dz² is +0.09, with z along the axis of Vzz. These counts move charge from anions to cations, so they compare only between sites with like neighbours, and to about 0.03 electron. A positive imbalance makes Vzz more positive, but uneven p orbitals, which aren't counted, often outweigh it.", "At Mn and Pd, a coarser mesh of k-points may change the gradient by up to a quarter, or by 0.04 × 10²¹ V/m² where it is small.", "Where the asymmetry is near 1, Vzz's sign and axis say little."]}, "run_times": {"this_property": ["Our DFT code, r²SCAN single point with electric field gradients, 2 runs (4 atoms, spin-polarised): 43 s (6,750 k-points) and 94 s (16,800 k-points) on 16 vCPUs (AMD EPYC).", "Our DFT code, r²SCAN single point (4 atoms, 3,456 k-points, spin-polarised): 83 s on 4 vCPUs (AMD EPYC).", "Together these used 42 vCPU-minutes."]}}